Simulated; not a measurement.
{"material": "amorphous B₀.₉Y₀.₁O₁.₅ on GaN", "family": "amorphous insulators on GaN and silicon carbide", "design": {"channel": "GaN", "host": "B", "guest": "Y", "share": 0.1, "nitrogen": 0}, "what": "one cell of amorphous B₀.₉Y₀.₁O₁.₅", "formula": "Y5B45O75", "method": "Quenched from the melt with the learned potential PET-MAD, which also gave the vibrations, and relaxed with its cell in r²SCAN (our DFT code). The gap with vibrations is from one snapshot, so its difference from the gap at rest is noisy. A gap is at Γ. It passes over one filled level for every 20 anions, and up to as many empty ones that are spread over fewer than ten atoms. The optical permittivity is from r²SCAN in VASP.", "check_against_measurements": {"summary": "Barriers for holes were compared with 18 photoemission values from three groups, mostly of simple oxides on GaN. A change of insulator within one group's values was 0.63 eV off, against 1.03 eV for predicting no change, but among the metal oxides alone it was hardly better than predicting no change. Barriers for electrons failed the same check (1.6 eV off, no better than no change), and oxynitrides, the interface's own dipole and the other properties are unchecked.", "properties": {"barrier for holes": {"bar": "missed, with an error in a change of 0.63 eV, where 0.5 was allowed and predicting no change gives 1.03", "least_change_taken_as_resolved": "0.65 eV"}}, "failed": {"barrier for electrons": "an error in a change of 1.63 eV, against a bar of 0.50 and 1.60 for predicting no change"}}, "known_limit": "Against 12 measured cases on GaN and SiC, ten of this method's conduction edges were within about 0.8 eV, as often high as low. MgO's was about 3 eV too low, and that of an oxide of Al and Ti 1.5 eV too high. So a change in the barrier for electrons between insulators was no better than predicting none.", "caveats": ["By our own rule, a cell is partly crystallised if its cations' strongest Bragg peak is over half a perfect crystal's. Glassy ones have 0.15 to 0.4 of it, and some lie between.", "The hybrid's gaps of these glasses can miss those of real films by about 2 eV either way. Silica's is 9.9 eV against a measured 8.9 (Afanas'ev and Stesmans, 2000), and MgO's barriers on GaN are 2.3 eV for holes and 0.1 for electrons, against a measured 1.2 and 2.8 (Supardan and colleagues, 2019)."], "quench_ps": 14.1, "partly_crystallised": false, "density_g_cm3": 2.0, "optical_permittivity_zz": 2.104, "gap_ev": {"r2scan": 5.626, "hse06": 6.677, "dielectric_dependent_pbe0": 9.621, "dielectric_dependent_pbe0_with_vibrations": 9.295}, "cations": {"B": {"anions_around": 3.022, "median_bond_angstrom": 1.37}, "Y": {"anions_around": 7.0, "median_bond_angstrom": 2.349}}, "largest_force_left_ev_angstrom": 1.482, "structure_from_learned_potential": {"lattice_angstrom": [[12.125, 0.0, 0.0], [0.0, 12.125, 0.0], [0.0, 0.0, 12.125]], "sites_fractional": [["B", 0.4976, 0.655, 0.0665], ["O", 0.9877, 0.0644, 0.4492], ["O", 0.7011, 0.5597, 0.8407], ["O", 0.8045, 0.989, 0.0263], ["B", 0.4699, 0.7848, 0.4062], ["O", 0.3133, 0.1837, 0.3144], ["O", 0.1285, 0.453, 0.3077], ["B", 0.4615, 0.2665, 0.0593], ["O", 0.8747, 0.5971, 0.4806], ["Y", 0.0406, 0.5201, 0.4383], ["B", 0.6323, 0.7933, 0.9748], ["O", 0.8936, 0.222, 0.8644], ["O", 0.4018, 0.3864, 0.775], ["B", 0.6356, 0.1527, 0.1225], ["O", 0.0409, 0.6598, 0.7749], ["B", 0.2154, 0.2027, 0.259], ["O", 0.3946, 0.9146, 0.8713], ["O", 0.0775, 0.7103, 0.4375], ["O", 0.2717, 0.9943, 0.3349], ["O", 0.8931, 0.4052, 0.3835], ["O", 0.0857, 0.1646, 0.5914], ["B", 0.344, 0.0828, 0.3538], ["O", 0.1745, 0.4647, 0.1179], ["Y", 0.4399, 0.6786, 0.6452], ["O", 0.234, 0.9125, 0.5659], ["B", 0.8029, 0.1616, 0.8331], ["O", 0.5794, 0.4468, 0.4309], ["O", 0.3929, 0.746, 0.4796], ["B", 0.5992, 0.1725, 0.811], ["O", 0.0549, 0.3197, 0.9059], ["B", 0.7948, 0.7012, 0.1983], ["B", 0.4044, 0.7166, 0.2408], ["O", 0.513, 0.8892, 0.4187], ["B", 0.4227, 0.8377, 0.7943], ["B", 0.1632, 0.4072, 0.2139], ["O", 0.8244, 0.7849, 0.1468], ["B", 0.3135, 0.9901, 0.848], ["B", 0.0693, 0.1306, 0.6992], ["O", 0.8437, 0.2213, 0.3286], ["O", 0.1353, 0.5145, 0.5884], ["B", 0.6967, 0.9884, 0.0146], ["B", 0.1107, 0.5314, 0.0554], ["B", 0.6172, 0.5016, 0.7978], ["O", 0.059, 0.786, 0.0136], ["O", 0.5778, 0.4465, 0.155], ["B", 0.3652, 0.4124, 0.6726], ["O", 0.1593, 0.6151, 0.9999], ["B", 0.9736, 0.6716, 0.6861], ["O", 0.0911, 0.9401, 0.3388], ["B", 0.7545, 0.6266, 0.9102], ["O", 0.4204, 0.6557, 0.1465], ["O", 0.854, 0.6022, 0.9584], ["O", 0.5625, 0.2454, 0.1203], ["O", 0.6985, 0.2031, 0.8523], ["Y", 0.737, 0.5015, 0.3815], ["O", 0.1271, 0.1863, 0.7793], ["B", 0.9132, 0.9999, 0.7759], ["O", 0.3901, 0.1856, 0.0365], ["B", 0.7544, 0.2384, 0.2626], ["O", 0.7653, 0.6156, 0.2486], ["O", 0.8829, 0.6043, 0.6795], ["O", 0.9181, 0.8997, 0.8175], ["B", 0.6353, 0.5739, 0.6085], ["O", 0.2171, 0.67, 0.6866], ["B", 0.2836, 0.9196, 0.6628], ["O", 0.3227, 0.5189, 0.6588], ["B", 0.1355, 0.247, 0.8724], ["B", 0.5336, 0.351, 0.4035], ["O", 0.4345, 0.0681, 0.4147], ["O", 0.5166, 0.2683, 0.4814], ["O", 0.1879, 0.7475, 0.8657], ["O", 0.9921, 0.7506, 0.6101], ["O", 0.1387, 0.1159, 0.2555], ["O", 0.5879, 0.0898, 0.7348], ["O", 0.4951, 0.7299, 0.3106], ["O", 0.2597, 0.9926, 0.7477], ["O", 0.8831, 0.4112, 0.9203], ["O", 0.6251, 0.0753, 0.0462], ["O", 0.5828, 0.4083, 0.847], ["O", 0.3725, 0.8483, 0.6882], ["O", 0.5329, 0.0059, 0.5718], ["Y", 0.2318, 0.8118, 0.4148], ["B", 0.0102, 0.9597, 0.4203], ["O", 0.6374, 0.9036, 0.965], ["B", 0.2158, 0.5626, 0.6418], ["B", 0.4444, 0.2614, 0.5642], ["B", 0.1491, 0.6968, 0.7759], ["O", 0.5057, 0.2321, 0.8388], ["O", 0.373, 0.3487, 0.5825], ["O", 0.7036, 0.3398, 0.2541], ["B", 0.5117, 0.46, 0.0661], ["B", 0.4912, 0.986, 0.4693], ["O", 0.7133, 0.1515, 0.2039], ["O", 0.4429, 0.1725, 0.6322], ["O", 0.5974, 0.6593, 0.5545], ["O", 0.1932, 0.2966, 0.2079], ["O", 0.0001, 0.0467, 0.7184], ["O", 0.513, 0.5576, 0.01], ["O", 0.2302, 0.2495, 0.9363], ["O", 0.4893, 0.751, 0.8018], ["O", 0.7221, 0.7337, 0.9305], ["B", 0.0215, 0.1593, 0.4997], ["B", 0.9156, 0.506, 0.9723], ["O", 0.5713, 0.5315, 0.6967], ["O", 0.5553, 0.7476, 0.0411], ["B", 0.9425, 0.3171, 0.8971], ["O", 0.9994, 0.5091, 0.0455], ["B", 0.1302, 0.7199, 0.9656], ["O", 0.4465, 0.3734, 0.0297], ["B", 0.008, 0.7722, 0.5014], ["B", 0.9082, 0.295, 0.3859], ["B", 0.1644, 0.0199, 0.3043], ["B", 0.3027, 0.1682, 0.9631], ["O", 0.2875, 0.0639, 0.9278], ["O", 0.9621, 0.8714, 0.467], ["O", 0.9916, 0.2588, 0.4546], ["O", 0.3057, 0.7579, 0.2673], ["O", 0.8166, 0.0633, 0.7844], ["B", 0.5204, 0.0906, 0.6448], ["O", 0.5127, 0.3201, 0.2965], ["B", 0.5883, 0.3484, 0.2153], ["O", 0.7345, 0.5201, 0.5864], ["B", 0.4947, 0.3425, 0.8214], ["B", 0.8335, 0.5794, 0.5817], ["Y", 0.8931, 0.8383, 0.9799]]}, "structure_after_r2scan": {"lattice_angstrom": [[11.643, 0.761, -0.58], [0.761, 12.297, -0.304], [-0.58, -0.304, 12.443]], "sites_fractional": [["B", 0.5121, 0.673, 0.0815], ["O", 0.9567, 0.1057, 0.4843], ["O", 0.6765, 0.5649, 0.8644], ["O", 0.8145, 0.9506, 0.0292], ["B", 0.481, 0.6996, 0.4635], ["O", 0.3431, 0.1531, 0.343], ["O", 0.0975, 0.4791, 0.3194], ["B", 0.4863, 0.2887, 0.0425], ["O", 0.8115, 0.6546, 0.4876], ["Y", 0.9818, 0.5779, 0.4139], ["B", 0.6327, 0.7931, 0.9808], ["O", 0.9057, 0.239, 0.8065], ["O", 0.3863, 0.4288, 0.6972], ["B", 0.6692, 0.1686, 0.1289], ["O", 0.0343, 0.7001, 0.7822], ["B", 0.2332, 0.211, 0.3227], ["O", 0.3921, 0.8775, 0.8592], ["O", 0.0615, 0.7464, 0.4319], ["O", 0.2616, 0.987, 0.3402], ["O", 0.8673, 0.445, 0.412], ["O", 0.0654, 0.1796, 0.6366], ["B", 0.3591, 0.0437, 0.3627], ["O", 0.1325, 0.4109, 0.1417], ["Y", 0.3831, 0.6204, 0.6451], ["O", 0.2461, 0.9151, 0.5439], ["B", 0.8103, 0.1836, 0.8013], ["O", 0.6117, 0.4222, 0.4499], ["O", 0.3642, 0.6885, 0.4857], ["B", 0.5997, 0.1989, 0.755], ["O", 0.0753, 0.3242, 0.8522], ["B", 0.8294, 0.6744, 0.1876], ["B", 0.4451, 0.7081, 0.2682], ["O", 0.505, 0.8114, 0.4739], ["B", 0.3875, 0.7875, 0.7909], ["B", 0.1472, 0.4041, 0.2522], ["O", 0.8431, 0.7266, 0.1084], ["B", 0.3539, 0.9803, 0.8213], ["B", 0.061, 0.1135, 0.7213], ["O", 0.8796, 0.2624, 0.3349], ["O", 0.0458, 0.5521, 0.583], ["B", 0.703, 0.9735, 0.0396], ["B", 0.1071, 0.4951, 0.0735], ["B", 0.5979, 0.5166, 0.8005], ["O", 0.0832, 0.7491, 0.0173], ["O", 0.5386, 0.4635, 0.1906], ["B", 0.3242, 0.4026, 0.5993], ["O", 0.1776, 0.5731, 0.07], ["B", 0.9721, 0.7418, 0.6886], ["O", 0.0737, 0.9821, 0.3742], ["B", 0.746, 0.6436, 0.8867], ["O", 0.5108, 0.7188, 0.1828], ["O", 0.8642, 0.6165, 0.907], ["O", 0.5856, 0.2681, 0.1194], ["O", 0.6996, 0.2391, 0.7948], ["Y", 0.6895, 0.5439, 0.3778], ["O", 0.131, 0.1332, 0.8143], ["B", 0.9193, 0.9967, 0.78], ["O", 0.457, 0.2028, 0.9807], ["B", 0.7863, 0.2724, 0.262], ["O", 0.8176, 0.6199, 0.2689], ["O", 0.8587, 0.7227, 0.672], ["O", 0.9265, 0.8963, 0.8142], ["B", 0.6308, 0.5865, 0.62], ["O", 0.2028, 0.6025, 0.7106], ["B", 0.2882, 0.9059, 0.6454], ["O", 0.2452, 0.4888, 0.5626], ["B", 0.1559, 0.2324, 0.8548], ["B", 0.5619, 0.3342, 0.4124], ["O", 0.4592, 0.9898, 0.4034], ["O", 0.5352, 0.2584, 0.4829], ["O", 0.1978, 0.6306, 0.8974], ["O", 0.0281, 0.7857, 0.6145], ["O", 0.1384, 0.1568, 0.3405], ["O", 0.598, 0.0978, 0.7064], ["O", 0.5121, 0.6555, 0.3555], ["O", 0.3093, 0.9941, 0.7159], ["O", 0.8928, 0.4292, 0.8541], ["O", 0.6492, 0.0776, 0.0735], ["O", 0.5421, 0.436, 0.8349], ["O", 0.3186, 0.8016, 0.6901], ["O", 0.5355, 0.961, 0.587], ["Y", 0.2318, 0.808, 0.3981], ["B", 0.9913, 0.0027, 0.4502], ["O", 0.6223, 0.8978, 0.0184], ["B", 0.1542, 0.5467, 0.6192], ["B", 0.4422, 0.2371, 0.529], ["B", 0.1433, 0.6482, 0.799], ["O", 0.4945, 0.2649, 0.7579], ["O", 0.3453, 0.3147, 0.5352], ["O", 0.7125, 0.3681, 0.2522], ["B", 0.477, 0.4811, 0.093], ["B", 0.496, 0.9191, 0.4873], ["O", 0.7637, 0.1808, 0.1991], ["O", 0.4383, 0.1403, 0.574], ["O", 0.563, 0.6352, 0.538], ["O", 0.2208, 0.3117, 0.2877], ["O", 0.998, 0.0287, 0.7143], ["O", 0.4627, 0.5794, 0.047], ["O", 0.2631, 0.2469, 0.9051], ["O", 0.4415, 0.6873, 0.8019], ["O", 0.713, 0.755, 0.9034], ["B", 0.9953, 0.1927, 0.5423], ["B", 0.9253, 0.5122, 0.9222], ["O", 0.5716, 0.5341, 0.6901], ["O", 0.5751, 0.7124, 0.009], ["B", 0.957, 0.33, 0.8371], ["O", 0.0063, 0.4978, 0.005], ["B", 0.1504, 0.6576, 0.9969], ["O", 0.4349, 0.3927, 0.0354], ["B", 0.011, 0.8147, 0.5091], ["B", 0.9022, 0.3372, 0.4189], ["B", 0.1539, 0.0473, 0.3511], ["B", 0.3595, 0.1725, 0.9216], ["O", 0.3694, 0.0657, 0.8909], ["O", 0.9497, 0.9155, 0.4867], ["O", 0.9633, 0.2975, 0.5118], ["O", 0.3355, 0.7501, 0.2719], ["O", 0.8261, 0.0741, 0.804], ["B", 0.523, 0.0675, 0.6217], ["O", 0.5403, 0.3082, 0.3039], ["B", 0.5911, 0.3584, 0.2252], ["O", 0.7455, 0.5827, 0.6417], ["B", 0.4759, 0.3755, 0.765], ["B", 0.8083, 0.656, 0.5949], ["Y", 0.9099, 0.809, 0.9563]]}, "run_times": ["r²SCAN and HSE06 on the channel's crystal in our DFT code (4 atoms): 11 s on 16 vCPUs (Intel Xeon).", "melt, quench and vibrations of the glass with PET-MAD, 6 runs (125 atoms): 1,963 to 2,619 s each on 4 vCPUs (AMD EPYC).", "r²SCAN relaxation of the glass in our DFT code, 6 runs (125 atoms): 328 to 1,206 s each on 16 vCPUs (Intel Xeon).", "levels of the glass in our DFT code, once with HSE06 and twice with dielectric-dependent PBE0, 6 runs (125 atoms): 418 to 707 s each on 16 vCPUs (Intel Xeon).", "melt and quench of the insulator on the channel with PET-MAD, 10 runs (307 atoms): 665 to 2,679 s each on 16 vCPUs (AMD EPYC, Intel Xeon).", "r²SCAN relaxation of the stack in our DFT code, 10 runs (397 atoms): 357 to 1,214 s each on 16 vCPUs (Intel Xeon)."]}